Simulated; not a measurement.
{"formula": "CuZn2AsO6", "space_group": "C2/c", "property": "magnetic ground state among collinear orders", "method": {"name": "r²SCAN", "program": "dft", "known_error": "On insulators without a U in our tests, it told rightly whether a magnet has a net moment or is an antiferromagnet in 124 of 135, missed measured ordered moments by 0.4 μB on average, and gave an order to 9 of 22 that really have none. Its competing phases and elements may have used any of our builds. Put on one zero, their energies agreed within 0.13 meV per atom in nine of ten, but about one magnetic run in fifty ended in another state."}, "notes": ["The gap of an oxide of Zn, Cd, In or tetravalent Sn in r²SCAN is often half the real one."], "values": {"magnetic_order": "none", "kind_of_order_is_decided_in_this_method": true, "net_moment_μB_per_formula_unit": 0.0}, "structure": {"cell": {"a": 9.384, "b": 8.365, "c": 5.327, "beta": 92.25}, "sites": [["Cu", "4e", 0, 0.0856, 0.25], ["Zn", "8f", 0.1814, 0.4002, 0.2879], ["As", "4e", 0, 0.7456, 0.25], ["O", "8f", 0.0942, 0.2402, 0.0693], ["O", "8f", 0.1113, 0.0844, 0.6441], ["O", "8f", 0.1281, 0.3919, 0.6427]], "relaxed_in": "r²SCAN", "starting_structure": "a calculated one from the Alexandria database"}, "ground_state": {"method": "r²SCAN", "program": "dft", "energy_above_hull_meV_per_atom": 49}, "notes_on_the_results": {"notes": ["No lower state came from starting with parallel or opposed spins."]}}